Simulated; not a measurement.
{"formula": "Ba2MnSe3", "space_group": "Pnma", "property": "infrared spectrum", "method": {"name": "r²SCAN+rVV10, from the harmonic vibrations at Γ and the Born charges, with those charges from Berry phases, and with the electronic permittivity in HSE06", "program": "dft", "known_error": "In our tests of r²SCAN on 200 measured infrared and Raman lines of 41 crystals, half of the frequencies were within 1.6% and nine in ten within 7%, soft ones worst, but no intensity was compared with a measurement; none of those tests was on a magnet."}, "notes": ["By symmetry, the optical modes are 12Ag + 6B1g + 12B2g + 6B3g, seen in Raman spectra alone; 11B1u + 5B2u + 11B3u, seen in infrared spectra alone; and 6Au, seen in neither.", "Only a few kinds of bond are examined in naming a mode's motion, so it may also stretch others.", "The magnetic order has less symmetry than the atoms, and the modes are averaged over its domains, so any splitting that it causes is left out.", "The lines are at their harmonic, transverse frequencies. Stability away from Γ wasn't calculated. Intensities are areas, averaged over directions and for a mole of the formula as it's written. A relative one has the largest as 100, and is null where symmetry forbids the line. Brackets give the direction of the field that is absorbed. Only the main shares of the kinetic energy are given.", "The remaining notes are on the crystal's structure and ground state.", "Without a U, the gap in r²SCAN+rVV10 of a compound with moments on an open d shell can be several times too narrow.", "r²SCAN+rVV10 can choose the wrong magnetic order, or give one to a crystal that really has none."], "caution": "Some of these results are doubtful; see the notes after them.", "structure": {"cell": {"a": 9.117, "b": 4.46, "c": 17.721}, "sites": [["Ba", "4c", 0.0813, 0.25, 0.2129], ["Ba", "4c", 0.2436, 0.25, 0.9568], ["Mn", "4c", 0.1278, 0.25, 0.6336], ["Se", "4c", -0.0016, 0.25, 0.3996], ["Se", "4c", 0.1827, 0.25, 0.7731], ["Se", "4c", 0.3757, 0.25, 0.572]], "relaxed_in": "r²SCAN+rVV10", "starting_structure": "a measured one from the Crystallography Open Database"}, "values": {"infrared_active_lines": 27, "strongest_line_cm-1": 126, "its_intensity_km_per_mol": 202, "total_intensity_km_per_mol": 1079, "highest_polar_longitudinal_frequency_cm-1": 237, "lines": [{"frequency_cm-1": 34, "symmetry": "Ag", "relative_intensity": null, "raman_active": true, "kinetic_energy": "Ba 57%, Se 36%"}, {"frequency_cm-1": 37, "symmetry": "Au", "relative_intensity": null, "raman_active": false, "kinetic_energy": "Ba 55%, Se 36%"}, {"frequency_cm-1": 39, "symmetry": "B1g", "relative_intensity": null, "raman_active": true, "kinetic_energy": "Ba 49%, Se 43%"}, {"frequency_cm-1": 41, "symmetry": "B1u (∥ c)", "relative_intensity": 0, "raman_active": false, "kinetic_energy": "Ba 50%, Se 39%"}, {"frequency_cm-1": 56, "symmetry": "B2g", "relative_intensity": null, "raman_active": true, "kinetic_energy": "Ba 58%, Se 35%"}, {"frequency_cm-1": 57, "symmetry": "B3u (∥ a)", "relative_intensity": 0, "raman_active": false, "kinetic_energy": "Ba 67%, Se 31%"}, {"frequency_cm-1": 58, "symmetry": "B3g", "relative_intensity": null, "raman_active": true, "kinetic_energy": "Ba 77%, Se 23%"}, {"frequency_cm-1": 59, "symmetry": "B1g", "relative_intensity": null, "raman_active": true, "kinetic_energy": "Ba 78%, Se 21%"}, {"frequency_cm-1": 61, "symmetry": "B2u (∥ b)", "relative_intensity": 0, "raman_active": false, "kinetic_energy": "Ba 70%, Se 30%"}, {"frequency_cm-1": 62, "symmetry": "Ag", "relative_intensity": null, "raman_active": true, "kinetic_energy": "Ba 73%, Se 24%"}, {"frequency_cm-1": 64, "symmetry": "Ag", "relative_intensity": null, "raman_active": true, "kinetic_energy": "Ba 58%, Se 29%"}, {"frequency_cm-1": 68, "symmetry": "B2g", "relative_intensity": null, "raman_active": true, "kinetic_energy": "Se 40%, Ba 40%, Mn 20%"}, {"frequency_cm-1": 72, "symmetry": "B3u (∥ a)", "relative_intensity": 0, "raman_active": false, "kinetic_energy": "Se 56%, Ba 28%, Mn 17%"}, {"frequency_cm-1": 73, "symmetry": "B2g", "relative_intensity": null, "raman_active": true, "kinetic_energy": "Ba 82%, Se 16%"}, {"frequency_cm-1": 75, "symmetry": "B3u (∥ a)", "relative_intensity": 0, "raman_active": false, "kinetic_energy": "Ba 83%, Se 16%"}, {"frequency_cm-1": 77, "symmetry": "Ag", "relative_intensity": null, "raman_active": true, "kinetic_energy": "Se 48%, Ba 30%, Mn 22%"}, {"frequency_cm-1": 78, "symmetry": "B3g", "relative_intensity": null, "raman_active": true, "kinetic_energy": "Se 45%, Mn 33%, Ba 23%"}, {"frequency_cm-1": 84, "symmetry": "Au", "relative_intensity": null, "raman_active": false, "kinetic_energy": "Se 41%, Ba 35%, Mn 24%"}, {"frequency_cm-1": 86, "symmetry": "Au", "relative_intensity": null, "raman_active": false, "kinetic_energy": "Ba 83%"}, {"frequency_cm-1": 87, "symmetry": "B3g", "relative_intensity": null, "raman_active": true, "kinetic_energy": "Ba 76%"}, {"frequency_cm-1": 88, "symmetry": "B1u (∥ c)", "relative_intensity": 15, "raman_active": false, "kinetic_energy": "Se 65%, Ba 25%"}, {"frequency_cm-1": 89, "symmetry": "B2g", "relative_intensity": null, "raman_active": true, "kinetic_energy": "Se 64%, Ba 23%"}, {"frequency_cm-1": 89, "symmetry": "B1g", "relative_intensity": null, "raman_active": true, "kinetic_energy": "Se 52%, Mn 35%"}, {"frequency_cm-1": 89, "symmetry": "B2u (∥ b)", "relative_intensity": 7, "raman_active": false, "kinetic_energy": "Se 48%, Mn 33%, Ba 19%"}, {"frequency_cm-1": 93, "symmetry": "B3u (∥ a)", "relative_intensity": 0, "raman_active": false, "kinetic_energy": "Se 44%, Ba 41%"}, {"frequency_cm-1": 94, "symmetry": "B1u (∥ c)", "relative_intensity": 11, "raman_active": false, "kinetic_energy": "Ba 53%, Se 35%"}, {"frequency_cm-1": 95, "symmetry": "B3u (∥ a)", "relative_intensity": 45, "raman_active": false, "kinetic_energy": "Se 47%, Ba 40%"}, {"frequency_cm-1": 96, "symmetry": "Ag", "relative_intensity": null, "raman_active": true, "kinetic_energy": "Ba 50%, Se 40%"}, {"frequency_cm-1": 97, "symmetry": "B1u (∥ c)", "relative_intensity": 0, "raman_active": false, "kinetic_energy": "Ba 61%, Se 33%"}, {"frequency_cm-1": 102, "symmetry": "B2g", "relative_intensity": null, "raman_active": true, "kinetic_energy": "Ba 66%, Se 19%, Mn 15%"}, {"frequency_cm-1": 104, "symmetry": "Ag", "relative_intensity": null, "raman_active": true, "kinetic_energy": "Ba 67%, Se 31%"}, {"frequency_cm-1": 105, "symmetry": "B1u (∥ c)", "relative_intensity": 6, "raman_active": false, "kinetic_energy": "Ba 85%"}, {"frequency_cm-1": 108, "symmetry": "B3u (∥ a)", "relative_intensity": 22, "raman_active": false, "kinetic_energy": "Se 72%, Ba 26%"}, {"frequency_cm-1": 110, "symmetry": "B3g", "relative_intensity": null, "raman_active": true, "kinetic_energy": "Se 98%"}, {"frequency_cm-1": 111, "symmetry": "B2g", "relative_intensity": null, "raman_active": true, "kinetic_energy": "Se 77%"}, {"frequency_cm-1": 111, "symmetry": "Au", "relative_intensity": null, "raman_active": false, "kinetic_energy": "Se 97%"}, {"frequency_cm-1": 113, "symmetry": "B2g", "relative_intensity": null, "raman_active": true, "kinetic_energy": "Ba 69%, Se 25%"}, {"frequency_cm-1": 115, "symmetry": "Ag", "relative_intensity": null, "raman_active": true, "kinetic_energy": "Se 82%"}, {"frequency_cm-1": 115, "symmetry": "B2u (∥ b)", "relative_intensity": 0, "raman_active": false, "kinetic_energy": "Se 73%, Ba 27%"}, {"frequency_cm-1": 117, "symmetry": "B1u (∥ c)", "relative_intensity": 18, "raman_active": false, "kinetic_energy": "Se 46%, Ba 43%"}, {"frequency_cm-1": 117, "symmetry": "B1g", "relative_intensity": null, "raman_active": true, "kinetic_energy": "Se 74%, Ba 26%"}, {"frequency_cm-1": 121, "symmetry": "Au", "relative_intensity": null, "raman_active": false, "kinetic_energy": "Se 74%, Ba 26%"}, {"frequency_cm-1": 123, "symmetry": "B3g", "relative_intensity": null, "raman_active": true, "kinetic_energy": "Se 75%, Ba 23%"}, {"frequency_cm-1": 126, "symmetry": "B2u (∥ b)", "relative_intensity": 100, "raman_active": false, "kinetic_energy": "Se 64%, Ba 36%"}, {"frequency_cm-1": 127, "symmetry": "B1g", "relative_intensity": null, "raman_active": true, "kinetic_energy": "Se 65%, Ba 33%"}, {"frequency_cm-1": 128, "symmetry": "B1u (∥ c)", "relative_intensity": 47, "raman_active": false, "kinetic_energy": "Se 82%, Ba 15%"}, {"frequency_cm-1": 133, "symmetry": "Ag", "relative_intensity": null, "raman_active": true, "kinetic_energy": "Se 70%, Ba 29%"}, {"frequency_cm-1": 133, "symmetry": "B3u (∥ a)", "relative_intensity": 41, "raman_active": false, "kinetic_energy": "Se 69%, Ba 30%"}, {"frequency_cm-1": 135, "symmetry": "Ag", "relative_intensity": null, "raman_active": true, "kinetic_energy": "Se 77%, Ba 21%"}, {"frequency_cm-1": 136, "symmetry": "B2g", "relative_intensity": null, "raman_active": true, "kinetic_energy": "Se 72%, Ba 27%"}, {"frequency_cm-1": 141, "symmetry": "B2g", "relative_intensity": null, "raman_active": true, "kinetic_energy": "Se 87%"}, {"frequency_cm-1": 145, "symmetry": "B1u (∥ c)", "relative_intensity": 24, "raman_active": false, "kinetic_energy": "Se 90%"}, {"frequency_cm-1": 151, "symmetry": "B3u (∥ a)", "relative_intensity": 0, "raman_active": false, "kinetic_energy": "Se 85%"}, {"frequency_cm-1": 155, "symmetry": "Ag", "relative_intensity": null, "raman_active": true, "kinetic_energy": "Se 87%"}, {"frequency_cm-1": 156, "symmetry": "B1u (∥ c)", "relative_intensity": 0, "raman_active": false, "kinetic_energy": "Se 85%"}, {"frequency_cm-1": 160, "symmetry": "B2g", "relative_intensity": null, "raman_active": true, "kinetic_energy": "Se 82%"}, {"frequency_cm-1": 165, "symmetry": "B3u (∥ a)", "relative_intensity": 9, "raman_active": false, "kinetic_energy": "Se 67%, Ba 26%"}, {"frequency_cm-1": 194, "symmetry": "B2u (∥ b)", "relative_intensity": 90, "raman_active": false, "kinetic_energy": "Mn 57%, Se 43%", "motion": "stretches Mn–Se"}, {"frequency_cm-1": 195, "symmetry": "Au", "relative_intensity": null, "raman_active": false, "kinetic_energy": "Mn 56%, Se 43%", "motion": "stretches Mn–Se"}, {"frequency_cm-1": 196, "symmetry": "B1g", "relative_intensity": null, "raman_active": true, "kinetic_energy": "Mn 55%, Se 45%", "motion": "stretches Mn–Se"}, {"frequency_cm-1": 197, "symmetry": "B3g", "relative_intensity": null, "raman_active": true, "kinetic_energy": "Mn 54%, Se 45%", "motion": "stretches Mn–Se"}, {"frequency_cm-1": 211, "symmetry": "B3u (∥ a)", "relative_intensity": 2, "raman_active": false, "kinetic_energy": "Mn 62%, Se 38%", "motion": "stretches Mn–Se"}, {"frequency_cm-1": 212, "symmetry": "Ag", "relative_intensity": null, "raman_active": true, "kinetic_energy": "Mn 63%, Se 37%", "motion": "stretches Mn–Se"}, {"frequency_cm-1": 214, "symmetry": "B1u (∥ c)", "relative_intensity": 15, "raman_active": false, "kinetic_energy": "Mn 65%, Se 35%", "motion": "stretches Mn–Se"}, {"frequency_cm-1": 218, "symmetry": "B3u (∥ a)", "relative_intensity": 42, "raman_active": false, "kinetic_energy": "Mn 64%, Se 33%", "motion": "stretches Mn–Se"}, {"frequency_cm-1": 220, "symmetry": "B1u (∥ c)", "relative_intensity": 39, "raman_active": false, "kinetic_energy": "Mn 58%, Se 39%", "motion": "stretches Mn–Se"}, {"frequency_cm-1": 225, "symmetry": "B2g", "relative_intensity": null, "raman_active": true, "kinetic_energy": "Mn 61%, Se 37%", "motion": "stretches Mn–Se"}, {"frequency_cm-1": 227, "symmetry": "Ag", "relative_intensity": null, "raman_active": true, "kinetic_energy": "Mn 60%, Se 37%", "motion": "stretches Mn–Se"}, {"frequency_cm-1": 235, "symmetry": "B2g", "relative_intensity": null, "raman_active": true, "kinetic_energy": "Mn 51%, Se 45%", "motion": "stretches Mn–Se"}]}, "ground_state": {"method": "r²SCAN+rVV10", "program": "dft", "energy_above_hull_meV_per_atom": 0, "magnetic_order": "antiferromagnetic"}, "notes_on_the_results": {"notes": ["The field's k-mesh was a little too coarse. So HSE06's response is corrected by half of the change that PBEsol+U shows from that mesh to a converged one, since HSE06's electronic permittivity changed by about that share in our tests. Uncorrected, the mean electronic permittivity is 5.23. In our tests HSE06's electronic permittivity was 5% below the measured one in MnO, and 7 to 25% below PBEsol+U's in four oxides.", "The second strongest line, at 194 cm⁻¹, is 90% as strong as the strongest, so a small error could make them change places.", "The Born charges, as means over directions and each element's atoms, are 2.62 for Ba, 1.74 for Mn and −2.32 for Se. A line's dipole needn't follow from the mean Born charges, since their principal values run from 1.84 to 3.08 for Ba, from 1.41 to 2.13 for Mn and from −3.03 to −1.82 for Se."]}, "run_times": {"this_property": ["r²SCAN+rVV10 finite-difference Γ-point phonons with their ground state (48 atoms, 12 k-points, spin-polarised): 4.0 h on 16 vCPUs (AMD EPYC).", "r²SCAN+rVV10 single point with Berry-phase polarisation, 37 runs (48 atoms, 32 k-points, spin-polarised): 27 to 50 min each on 16 vCPUs (AMD EPYC), summing to 22 h.", "HSE06 single point (48 atoms, 4 k-points, spin-polarised): 2.2 min on 16 vCPUs (AMD EPYC).", "HSE06 DFPT permittivity and Born charges with their ground state (48 atoms, 4 k-points, spin-polarised): 5.7 h on 32 vCPUs (AMD EPYC).", "PBEsol+U single point, 2 runs (48 atoms, spin-polarised): 29 s (8 k-points) and 52 s (36 k-points) on 16 vCPUs (AMD EPYC).", "PBEsol+U single point with band energies, 2 runs (48 atoms, 36 k-points, spin-polarised): 55 s (bands at 5 k-points) and 2.7 min (bands at 34 k-points) on 16 vCPUs (AMD EPYC).", "PBEsol+U DFPT permittivity and Born charges with their ground state (48 atoms, 4 k-points, spin-polarised): 44 min on 16 vCPUs (Intel Xeon).", "PBEsol+U DFPT permittivity and Born charges with their ground state (48 atoms, 12 k-points, 72-point k-mesh for the field's response in a reduced basis, spin-polarised): 64 min on 32 vCPUs (Intel Xeon).", "Together these used 651 vCPU-hours."]}}